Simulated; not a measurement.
{"formula": "SrCa4Ga2", "space_group": "P2_1/m", "property": "relaxed structure and formation energy", "method": {"name": "r²SCAN", "program": "dft", "known_error": "On alloys and other crystals with few anions or none in our tests, it missed measured formation enthalpies by 0.05 eV per atom and volumes by 1.5% on average. Its competing phases and elements may have used any of our builds. Put on one zero, their energies agreed within 0.13 meV per atom in nine of ten, but about one magnetic run in fifty ended in another state."}, "notes": ["A learned potential took the relaxation's first steps, and DFT finished it. No distortion of lower symmetry was looked for, except any that an order of spins or orbitals brings, so the crystal may be unstable against one.", "The hull is built from a list of measured and predicted phases of these elements, in the same method. Most of those were relaxed by a learned potential and then loosely by DFT, which in a few left the potential's cell as it was.", "The states at the Fermi level are averaged over about 0.1 eV.", "A label such as Ca1 counts that element's sites, in the structure's order.", "The formation energy is relative to fcc Sr (ferromagnetic in r²SCAN, unlike the real metal; the moments lower that metal by about 8 meV per Sr atom), fcc Ca and α-Ga.", "Our list of phases has no other structure of this formula, so none was compared."], "caution": "Some of these results are doubtful; see the notes after them.", "values": {"formation_energy_eV_per_atom": -0.295, "energy_above_hull_meV_per_atom": 56, "cohesive_energy_eV_per_atom": 2.55, "band_gap_eV": 0.0, "states_at_fermi_level_per_eV_per_atom": 0.48, "unenhanced_sommerfeld_coefficient_mJ_per_K2_per_mol_of_atoms": 1.14, "density_g_per_cm3": 2.7, "volume_Å3_per_atom": 34.04, "magnetic_order": "ferrimagnetic", "kind_of_order_is_decided_in_this_method": false, "net_moment_μB_per_formula_unit": 0.14, "dimensions_of_bonding": 3, "is_polar": false, "nearest_neighbours_Å": {"Ca–Ga": 3.06, "Sr–Ga": 3.34}, "neighbours": {"Sr": "4 Ga (1 at 3.34, 2 at 3.61 and 1 at 3.77 Å), 8 Ca at 3.76 to 4.32 Å and 2 Sr at 4.30 Å", "Ca1": "2 Ga at 3.07 and 3.09 Å (122° apart), 1 Sr at 3.82 Å and 5 Ca (2 at 4.00, 2 at 4.04 and 1 at 4.05 Å)", "Ca2": "4 Ga (1 at 3.06, 1 at 3.11 and 2 at 3.53 Å, the nearest two 106° apart), 4 Ca (2 at 3.55 and 2 at 3.71 Å) and 1 Sr at 3.76 Å", "Ca3": "4 Ga at 3.16 to 3.30 Å, 6 Ca at 3.41 to 4.04 Å and 2 Sr at 3.95 and 4.14 Å", "Ga1": "6 Ca at 3.09 to 3.30 Å and 3 Sr (2 at 3.61 and 1 at 3.77 Å)", "Ga2": "8 Ca at 3.06 to 3.53 Å and 1 Sr at 3.34 Å"}, "lowest_mixture_of_other_formulas": [{"formula": "Ca28Ga11", "space_group": "Imm2", "share_of_atoms": 0.796, "formation_energy_eV_per_atom": -0.362, "structure_is_from": "the Materials Project"}, {"formula": "Sr8Ga7", "space_group": "P2_13", "share_of_atoms": 0.131, "formation_energy_eV_per_atom": -0.481, "structure_is_from": "the Materials Project"}, {"formula": "Sr", "share_of_atoms": 0.073}], "energy_above_that_mixture_meV_per_atom": 56}, "structure": {"cell": {"a": 8.452, "b": 6.83, "c": 8.909, "beta": 112.07}, "sites": [["Sr", "2e", 0.0024, 0.25, 0.1474], ["Ca", "2e", 0.3835, 0.25, 0.0154], ["Ca", "2e", 0.6597, 0.25, 0.7291], ["Ca", "4f", 0.2391, 0.4997, 0.5727], ["Ga", "2e", 0.03, 0.25, 0.7343], ["Ga", "2e", 0.4204, 0.25, 0.372]], "relaxed_in": "r²SCAN", "before_relaxation": {"source": "a calculated one from the Alexandria database", "space_group": "P2_1/m", "cell": {"a": 8.494, "b": 6.815, "c": 8.911, "beta": 111.95}, "sites": [["Sr", "2e", 0.0046, 0.25, 0.1486], ["Ca", "2e", 0.3883, 0.25, 0.0163], ["Ca", "2e", 0.66, 0.25, 0.7334], ["Ca", "4f", 0.2394, 0.5002, 0.5752], ["Ga", "2e", 0.0304, 0.25, 0.7371], ["Ga", "2e", 0.4224, 0.25, 0.3746]]}}, "notes_on_the_results": {"notes": ["A rougher run with slight opposed spins ended close enough in energy to parallel spins that those may not be the lowest, so the kind of order isn't decided.", "DFT often gives a metal weak moments that the real one lacks, so this one's may not be real."]}, "run_times": {"relaxation_and_ground_state": ["The learned potential PET-MAD, first guess at the structure, which DFT may not use (14 atoms): 14 s on 4 vCPUs (AMD EPYC).", "r²SCAN single point, 2 runs (14 atoms): 15 s (72 k-points, light settings) and 64 s (24 k-points, spin-polarised) on 4 vCPUs (AMD EPYC).", "r²SCAN single point, 11 runs: from 15 s (14 atoms, 180 k-points) to 82 s (14 atoms, 72 k-points, spin-polarised, light settings) on 16 vCPUs, summing to 7.8 min.", "r²SCAN relaxation, 2 runs (14 atoms, 90 k-points, 4 steps): 16 s and 65 s (spin-polarised) on 16 vCPUs (AMD EPYC).", "r²SCAN single point with band energies (14 atoms, 180 k-points, bands at 155 k-points, spin-polarised): 94 s on 16 vCPUs (AMD EPYC).", "Together these used 2.9 vCPU-hours."]}}